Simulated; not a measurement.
{"formula": "BiIn2GaSe6", "space_group": "C2/c", "property": "relaxed structure and formation energy", "method": {"name": "r²SCAN+rVV10", "program": "dft"}, "notes": ["A learned potential took the relaxation's first steps, and DFT finished it. No distortion of lower symmetry was looked for, except any that an order of spins or orbitals brings, so the crystal may be unstable against one.", "The values with spin–orbit coupling rest on a further run, with no atom moved. All the others leave it out. In our tests on four compounds of Pb, formation energies lay 0.12 eV per atom below measured enthalpies on average without the coupling, and 0.03 below with it.", "The hull is built from a list of measured and predicted phases of these elements, in the same method. Most of those were relaxed by a learned potential and then loosely by DFT, which in a few left the potential's cell as it was.", "Without spin–orbit coupling, which lowers free atoms of Tl, Pb, Bi and Po, the cohesive energy is too high.", "A label such as Se1 counts that element's sites, in the structure's order.", "Our list of phases has no other structure of this formula, so none was compared.", "Without spin–orbit coupling, the gap in r²SCAN+rVV10 of a compound of Pb, Bi or Po can be far wider than the real one, as it is in PbTe and Bi₂Te₃.", "With spin–orbit coupling a gap in r²SCAN+rVV10 is usually too narrow, so it needn't be nearer the real one than the gap without."], "caution": "Some of these results are doubtful; see the notes after them.", "structure": {"cell": {"a": 12.893, "b": 13.524, "c": 7.109, "beta": 111.88}, "sites": [["Bi", "4e", 0, 0.0943, 0.25], ["In", "8f", 0.1067, 0.4114, 0.1446], ["Ga", "4e", 0, 0.8272, 0.25], ["Se", "8f", 0.1329, 0.0642, 0.6788], ["Se", "8f", 0.1331, 0.2294, 0.0718], ["Se", "8f", 0.1234, 0.4102, 0.5262]], "relaxed_in": "r²SCAN+rVV10", "before_relaxation": {"source": "a calculated one from the Alexandria database", "space_group": "C2/c", "cell": {"a": 14.396, "b": 13.951, "c": 7.181, "beta": 111.21}, "sites": [["Bi", "4e", 0, 0.084, 0.25], ["In", "8f", 0.0773, 0.4049, 0.1122], ["Ga", "4e", 0, 0.832, 0.25], ["Se", "8f", 0.121, 0.061, 0.6811], ["Se", "8f", 0.1221, 0.2328, 0.0566], ["Se", "8f", 0.1239, 0.425, 0.5095]]}}, "values": {"formation_energy_eV_per_atom": -0.552, "energy_above_hull_meV_per_atom": 73, "cohesive_energy_eV_per_atom": 3.26, "band_gap_eV": 1.44, "gap_is_direct": false, "least_direct_gap_eV": 1.59, "density_g_per_cm3": 5.67, "volume_Å3_per_atom": 28.76, "magnetic_order": "none", "formation_energy_with_spin_orbit_eV_per_atom": -0.523, "band_gap_with_spin_orbit_eV": 1.22, "least_direct_gap_with_spin_orbit_eV": 1.37, "dimensions_of_bonding": 3, "is_polar": false, "nearest_neighbours_Å": {"Ga–Se": 2.42, "In–Se": 2.56, "Bi–Se": 2.9}, "neighbours": {"Bi": "6 Se (2 at 2.90, 2 at 2.92 and 2 at 3.08 Å) [BiSe₆ octahedron, angles 82 to 108°]", "In": "5 Se (4 at 2.56 to 2.76 and 1 at 3.13 Å)", "Ga": "4 Se (2 at 2.42 and 2 at 2.45 Å) [GaSe₄, with angles of 95, 106, 107 and 143°]", "Se1": "1 Ga at 2.45 Å, 2 Bi at 2.90 and 2.92 Å and 1 In at 3.13 Å", "Se2": "1 Ga at 2.42 Å, 1 In at 2.56 Å (Ga–Se–In 113°) and 1 Bi at 3.08 Å", "Se3": "3 In (1 at 2.59, 1 at 2.64 and 1 at 2.76 Å)"}, "shortest_distances_of_other_pairs_Å": {"In–In": 3.59, "Bi–Ga": 3.61}, "lowest_mixture_of_other_formulas": [{"formula": "InGaSe3", "space_group": "P6_1", "share_of_atoms": 0.5, "formation_energy_eV_per_atom": -0.694, "structure_is_from": "the Materials Project"}, {"formula": "Bi2Se3", "space_group": "R-3m", "share_of_atoms": 0.25, "formation_energy_eV_per_atom": -0.439, "structure_is_from": "the Materials Project"}, {"formula": "In2Se3", "space_group": "I4_1/amd", "share_of_atoms": 0.25, "formation_energy_eV_per_atom": -0.674, "structure_is_by_analogy": true}], "energy_above_that_mixture_meV_per_atom": 73}, "notes_on_the_results": {"notes": ["Through its 6 Se, Bi shares edges with 2 Bi and 3 Ga, and corners with 6 In. Through its 5 Se, In shares edges with 2 In, and corners with 3 Bi, 2 In (In–Se–In 110°) and 2 Ga. Through its 4 Se, Ga shares edges with 3 Bi, and corners with 4 In.", "The crystal's strongest bonds, judged by their lengths, formed layers before its relaxation, and now form a three-dimensional network. A bond that joins them, In–Se, has shortened from 4.08 to 3.13 Å.", "The formation energy is relative to rhombohedral Bi, fcc In, α-Ga and trigonal Se.", "No moments survive from a start with parallel spins.", "The band gap is indirect, from a point near k = (0.9, 0, −0.54) to a point near k = (0.26, 0, 0.01). The least direct gap lies at Γ. Here k is in the reciprocal axes of the conventional cell.", "Its band edges weren't searched for again with spin–orbit coupling, so its gap with that may be too wide."], "on_the_method": {"known_error": "On compounds with a large volume per atom in our tests, it missed measured formation enthalpies by 0.06 eV per atom and volumes by 1.7% on average. Its competing phases and elements may have used any of our builds. Put on one zero, their energies agreed within 0.13 meV per atom in nine of ten, but about one magnetic run in fifty ended in another state."}}, "run_times": {"relaxation_and_ground_state": ["The learned potential PET-MAD, first guess at the structure, which DFT may not use (20 atoms): 14 s on 4 vCPUs (AMD EPYC).", "r²SCAN+rVV10 single point (20 atoms, 18 k-points, spin-polarised): 10 s on 16 vCPUs (AMD EPYC).", "r²SCAN+rVV10 single point (20 atoms, 12 k-points): 14 s on 4 vCPUs (AMD EPYC).", "r²SCAN+rVV10 relaxation, 3 runs (20 atoms): from 10 s (18 k-points, 2 steps) to 29 s (18 k-points, 12 steps) on 16 vCPUs (AMD EPYC), summing to 56 s.", "r²SCAN+rVV10 single point with band energies, 3 runs (20 atoms, 18 k-points): from 12 s (bands at 21 k-points) to 22 s (bands at 61 k-points) on 16 vCPUs (AMD EPYC), summing to 53 s.", "r²SCAN+rVV10+SOC single point with band energies (20 atoms, 12 k-points, bands at 14 k-points): 30 s on 16 vCPUs (AMD EPYC).", "Together these used 42 vCPU-minutes."]}}